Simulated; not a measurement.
{"formula": "TiCrRhZn", "space_group": "F-43m", "property": "relaxed structure and formation energy", "method": {"name": "r²SCAN", "program": "dft", "known_error": "On magnetic metals in our tests, it missed measured formation enthalpies by 0.08 eV per atom and volumes by 2% on average. Its competing phases and elements may have used any of our builds. Put on one zero, their energies agreed within 0.13 meV per atom in nine of ten, but about one magnetic run in fifty ended in another state."}, "notes": ["A learned potential took the relaxation's first steps, and DFT finished it. No distortion of lower symmetry was looked for, except any that an order of spins or orbitals brings, so the crystal may be unstable against one.", "The hull is built from a list of measured and predicted phases of these elements, in the same method. Most of those were relaxed by a learned potential and then loosely by DFT, which in a few left the potential's cell as it was.", "In our tests the cohesive energies of 22 transition metals missed by 0.4 eV per atom on average, and a compound carries its elements' errors in proportion.", "The states at the Fermi level are averaged over about 0.1 eV.", "Our list of phases has no other structure of this formula, so none was compared.", "r²SCAN puts the magnetic metals Cr, Fe and Co too low in energy beside many of their compounds, so one that has been made can seem unstable, most of all where that element is among its competing phases. In our tests, the formation energies of CoSb, Co₂P, Zr₂Co, HfCo₂, FeGe, FeSi and Cr₃Si lay about 0.1 to 0.2 eV per atom above measured ones, but those of Pt's alloys with Cr or Fe (CrPt₃, FePt, FePt₃ and Fe₃Pt) lay about as far below.", "r²SCAN can give a metal moments that are too large, or that the real one lacks, and can choose the wrong order."], "values": {"formation_energy_eV_per_atom": -0.463, "energy_above_hull_meV_per_atom": 37, "cohesive_energy_eV_per_atom": 4.23, "band_gap_eV": 0.0, "states_at_fermi_level_per_eV_per_atom": 0.06, "unenhanced_sommerfeld_coefficient_mJ_per_K2_per_mol_of_atoms": 0.13, "density_g_per_cm3": 7.91, "volume_Å3_per_atom": 14.07, "magnetic_order": "ferromagnetic", "kind_of_order_is_decided_in_this_method": true, "net_moment_μB_per_formula_unit": 3.0, "dimensions_of_bonding": 3, "is_polar": false, "nearest_neighbours_Å": {"Cr–Zn": 2.63, "Ti–Cr": 2.63, "Ti–Rh": 2.63}, "neighbours": {"Ti": "4 Cr at 2.63 Å, 4 Rh at 2.63 Å and 6 Zn at 3.04 Å", "Cr": "4 Zn at 2.63 Å, 4 Ti at 2.63 Å and 6 Rh at 3.04 Å", "Rh": "4 Ti at 2.63 Å, 4 Zn at 2.63 Å and 6 Cr at 3.04 Å", "Zn": "4 Cr at 2.63 Å, 4 Rh at 2.63 Å and 6 Ti at 3.04 Å"}, "lowest_mixture_of_other_formulas": [{"formula": "TiRh2Zn", "space_group": "Fm-3m", "share_of_atoms": 0.429, "formation_energy_eV_per_atom": -0.856, "structure_is_from": "the Materials Project"}, {"formula": "Cr", "share_of_atoms": 0.25}, {"formula": "TiZn2", "space_group": "P6_3/mmc", "share_of_atoms": 0.214, "formation_energy_eV_per_atom": -0.29, "structure_is_from": "the Materials Project"}, {"formula": "Ti2Rh", "space_group": "I4/mmm", "share_of_atoms": 0.107, "formation_energy_eV_per_atom": -0.667, "structure_is_from": "the Materials Project"}], "energy_above_that_mixture_meV_per_atom": 37}, "structure": {"cell": {"a": 6.083}, "sites": [["Ti", "4a", 0, 0, 0], ["Cr", "4c", 0.25, 0.25, 0.25], ["Rh", "4d", 0.75, 0.75, 0.75], ["Zn", "4b", 0.5, 0.5, 0.5]], "relaxed_in": "r²SCAN", "before_relaxation": {"source": "a calculated one from the Open Quantum Materials Database", "space_group": "F-43m", "cell": {"a": 6.1}, "sites": [["Ti", "4a", 0, 0, 0], ["Cr", "4c", 0.25, 0.25, 0.25], ["Rh", "4d", 0.75, 0.75, 0.75], ["Zn", "4b", 0.5, 0.5, 0.5]]}}, "notes_on_the_results": {"notes": ["The formation energy is relative to ω-Ti (lower in r²SCAN than its usual form), antiferromagnetic bcc Cr, fcc Rh and hcp Zn.", "It has no gap, as the valence and conduction bands overlap, by at least 0.65 eV."]}, "run_times": {"relaxation_and_ground_state": ["The learned potential PET-OMat, first guess at the structure, which DFT may not use (4 atoms): 8 s on 4 vCPUs (Intel Xeon).", "r²SCAN single point (4 atoms, 6×6×6 k-mesh, spin-polarised): 13 s on 4 vCPUs (Intel Xeon).", "r²SCAN relaxation (4 atoms, 9×9×9 k-mesh, spin-polarised, 4 steps): 15 s on 4 vCPUs (Intel Xeon).", "r²SCAN relaxation, 2 runs (spin-polarised, 4 steps): 14 s (8 atoms, 196 k-points) and 15 s (4 atoms, 16×16×16 k-mesh) on 16 vCPUs (Intel Xeon).", "r²SCAN single point, 5 runs (spin-polarised): from 8 s (4 atoms, 9×9×9 k-mesh, light settings) to 28 s (8 atoms, 512 k-points, light settings) on 4 vCPUs (Intel Xeon), summing to 97 s.", "r²SCAN single point, 2 runs (16 atoms, 256 k-points, spin-polarised, light settings): 29 s each on 16 vCPUs (Intel Xeon).", "r²SCAN single point with band energies, 3 runs (4 atoms, 16×16×16 k-mesh, spin-polarised): from 34 s (bands at 132 k-points) to 41 s (bands at 17 k-points) on 4 vCPUs (Intel Xeon), summing to 1.9 min.", "r²SCAN single point with band energies (4 atoms, 16×16×16 k-mesh, bands at 413 k-points, spin-polarised): 20 s on 16 vCPUs (Intel Xeon).", "Together these used 45 vCPU-minutes."]}}